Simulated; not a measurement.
{"formula": "Sr4Nb2O9", "space_group": "P6_3/m", "property": "Seebeck coefficient against doping and temperature", "of": {"carriers": "electrons"}, "method": {"name": "Boltzmann equation at a constant relaxation time, on HSE06's bands with spin–orbit coupling, as our own script fitted them to its levels and r²SCAN's", "program": "The DFT code and BoltzTraP2 26.3.1", "known_error": "In our only tests with gaps over 1 eV in r²SCAN, on three oxides and TiCoSb, whose gaps reach 2.2 eV, it fell short of all 14 measured coefficients, typically by a third. Our checks add no k-points between the lines that a note describes, so a value can occasionally be off by several times what they show, above all where many bands cross near an edge, as in a supercell."}, "notes": ["Each mass is that of one parabolic band with as many electrons and the same conductivity or Seebeck coefficient.", "The values without an axis are for grains of all orientations side by side.", "While one sign of carrier conducts, the coefficient depends on how the relaxation time changes with energy, and not on its length. The second set of values has scattering in proportion to the density of states, which in doped crystals missed measurements by more, nearly always falling short, and sometimes had the wrong sign.", "Doping only moves the Fermi level in the static crystal's bands, which is crude at 10²¹ per cm³. Phonon drag and polarons are left out, and whether the crystal can be so doped or so heated isn't calculated.", "The remaining notes are on the crystal's structure and ground state.", "In a wide-gap oxide of Ti, V, Nb, Ta, Mo or W, the gap in r²SCAN is typically 0 to 15% below the measured edge of absorption, by our tests."], "caution": "Some of these results are doubtful; see the notes after them.", "values": {"net_doping_per_cm3": [1e+18, 1e+19, 1e+20, 1e+21], "seebeck_coefficient_microvolt_per_K": {"300 K": [-584, -387, -204, -92], "600 K": [-704, -506, -312, -136], "900 K": [-749, -551, -354, -160]}, "seebeck_coefficient_with_scattering_by_density_of_states_microvolt_per_K": {"300 K": [-510, -313, -125, 5], "600 K": [-618, -420, -225, -54], "900 K": [-680, -482, -284, -98]}, "seebeck_coefficient_by_axis_microvolt_per_K": {"a": {"300 K": [-588, -391, -207, -89], "600 K": [-704, -506, -311, -133], "900 K": [-746, -548, -350, -156]}, "c": {"300 K": [null, null, null, null], "600 K": [null, null, null, null], "900 K": [null, null, null, null]}}, "conductivity_over_relaxation_time_1e18_per_ohm_m_s": {"300 K": [0.011, 0.11, 0.96, 5.7], "600 K": [0.006, 0.06, 0.57, 4.3], "900 K": [0.004, 0.04, 0.39, 3.3]}, "conductivity_over_relaxation_time_by_axis_1e18_per_ohm_m_s": {"a": {"300 K": [0.013, 0.13, 1.2, 7.1], "600 K": [0.0073, 0.073, 0.7, 5.3], "900 K": [0.0049, 0.049, 0.47, 3.9]}, "c": {"300 K": [null, null, null, null], "600 K": [null, null, null, null], "900 K": [null, null, null, null]}}, "fermi_level_above_the_conduction_band_bottom_eV": {"300 K": [-0.11, -0.05, 0.01, 0.11], "600 K": [-0.3, -0.19, -0.06, 0.08], "900 K": [-0.52, -0.34, -0.17, 0.03]}, "conductivity_mass_in_electron_masses": {"300 K": [2.6, 2.6, 2.9, 5.0], "600 K": [4.7, 4.7, 4.9, 6.5], "900 K": [7.0, 7.0, 7.2, 8.7]}, "seebeck_mass_in_electron_masses": {"300 K": [2.0, 2.0, 2.1, 3.3], "600 K": [2.6, 2.6, 2.6, 2.7], "900 K": [2.4, 2.4, 2.4, 2.2]}, "highest_power_factor_over_relaxation_time_1e10_W_per_m_K2_s": {"300 K": 4.8, "600 K": 8.6, "900 K": 8.7}, "doping_at_that_power_factor_per_cm3": {"300 K": 1e+21, "600 K": 6e+20, "900 K": 7e+20}, "seebeck_coefficient_at_that_power_factor_microvolt_per_K": {"300 K": -92, "600 K": -174, "900 K": -192}, "with_a_coefficient_of_at_least_100_microvolt_per_K": {"highest_power_factor_over_relaxation_time_1e10_W_per_m_K2_s": {"300 K": 4.7}, "doping_at_that_power_factor_per_cm3": {"300 K": 7e+20}, "seebeck_coefficient_at_that_power_factor_microvolt_per_K": {"300 K": -100}}, "gap_of_these_bands_eV": 5.41}, "structure": {"cell": {"a": 5.883, "c": 15.692}, "sites": [["Sr", "2a", 0, 0, 0.25], ["Sr", "2b", 0, 0, 0], ["Sr", "4f", "1/3", "2/3", 0.1389], ["Nb", "4f", "1/3", "2/3", 0.6542], ["O", "6h", 0.448, 0.0374, 0.25], ["O", "12i", 0.0826, 0.3501, 0.6032]], "relaxed_in": "r²SCAN", "starting_structure": "a calculated one from the Materials Project"}, "ground_state": {"method": "r²SCAN", "program": "dft", "energy_above_hull_meV_per_atom": 0, "magnetic_order": "none"}, "notes_on_the_results": {"notes": ["The bands are r²SCAN's, corrected by a fit to HSE06's own levels at 35 k-points. Near the edges the fit misses a point that is left out of it by about 3 meV, on average.", "The bands have a gap of 5.41 eV, against a gap of 4.33 eV in r²SCAN with spin–orbit coupling.", "The sums count the calculated bands' states within 1.2 eV of the band edges, with BoltzTraP2's limit on the Fermi function's argument (fd._FD_XMAX) set to 60. For the second set, our script finds the mean squared velocity at each energy in bins of 0.005 meV, on up to eight randomly shifted k-meshes.", "BoltzTraP2 interpolated the bands from 900 k-points that symmetry leaves distinct, and misses further points near the edges by about 2 meV. The crystal's lattice planes lie up to 15.7 Å apart, so each k-point near a band edge was put on a line of 16 across the zone, at right angles to those planes. As a check, the sums were repeated with lines of half as many, and with a Fourier series that is smoother from one line to the next, each time with other random shifts. That changes the given tables of Seebeck coefficients and conductivities by 4% or less, with a coefficient's size taken as at least 86 μV/K and at most 500. Any that it changes by over 5%, or doesn't give, is null, as is an axis's coefficient wherever its conductivity is. So is any mass or power factor that rests on one, or itself changes by over 10%, or whose best doping isn't settled.", "The highest power factor is sought among the dopings of 10¹⁷ to 10²¹ per cm³ that give the coefficient the carriers' own sign, and leave the Fermi level within 0.5 eV of the gap. At 300 K it is still rising at one of those limits. At 300 K its coefficient is under 100 μV/K in size, so the carriers' own conduction of heat would leave a poor thermoelectric.", "The remaining notes are on the crystal's structure and ground state.", "The crystal's relaxation began in space group P-1 with 30 atoms in the primitive cell, and ended within 0.03 Å of the higher symmetry of space group P6_3/m."]}, "run_times": {"this_property": ["r²SCAN+SOC single point with band energies, 5 runs (30 atoms, 24 k-points): from 25 s (bands at 5 k-points) to 98 s (bands at 51 k-points) on 16 vCPUs, summing to 5.5 min.", "Gaussian-process model of a hybrid's correction to the bands, 3 runs: 1 to 3 s each on 4 vCPUs, summing to 6 s.", "HSE06+SOC single point with band energies, 5 runs (30 atoms, 9 k-points, bands at 6 k-points, light settings): 1.9 to 2.5 min each on 32 vCPUs (AMD EPYC), summing to 10 min.", "r²SCAN+SOC single point with band energies, 12 runs (30 atoms, 24 k-points, bands at 62 k-points): 1.8 to 12 min each on 16 vCPUs (Intel Xeon), summing to 56 min.", "BoltzTraP2, band interpolation and Boltzmann transport, 3 runs (30 atoms, 33 bands): from 36 s (452 irreducible k-points) to 1.7 min (900 irreducible k-points) on 4 vCPUs (AMD EPYC), summing to 3.6 min.", "Together these used 22 vCPU-hours."]}}